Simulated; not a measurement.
{"formula": "ZnGa2O4", "space_group": "Fd-3m", "property": "the elastic constants, and the bulk, shear and Young's moduli", "method": {"name": "small strains, starting from the crystal as relaxed in LAK", "program": "VASP 6.6.1", "run_in": "LAK", "as_run": ["VASP strained the relaxed crystal, in LAK."], "in_general": "The cell is strained slightly along each independent direction, its atoms are relaxed, and the elastic constants are read from the stresses, in the ground state's own method and magnetic order. The moduli are Hill's means for a dense polycrystal at 0 K. They say how a perfect crystal gives at first, and nothing of when it yields or breaks. Our DFT code, VASP or ABINIT gives the forces and stresses, and our own scripts fit the constants to them. Outside our DFT code they also relax the atoms, and they correct VASP's stress for its cutoff."}, "notes": ["VASP strained the relaxed crystal, in LAK."], "values": {"bulk_modulus_in_GPa": 192, "shear_modulus_in_GPa": 90, "Young's_modulus_in_GPa": 233}, "structure": {"origin_choice": 2, "cell": {"a": 8.415}, "sites": [["Zn", "8a", 0.125, 0.125, 0.125], ["Ga", "16d", 0.5, 0.5, 0.5], ["O", "32e", 0.262, 0.262, 0.262]], "relaxed_in": "LAK", "starting_structure": "a calculated one from the Materials Project"}, "notes_on_the_results": {"notes": ["Elastic constants in GPa (atoms relaxed under strains of about 1%): C₁₁ = 259, C₁₂ = 159, C₄₄ = 133.", "A polycrystal, by Hill's mean: bulk modulus 192 GPa, shear modulus 89.7 GPa, Young's modulus 233 GPa, Poisson's ratio 0.30."]}, "run_times": {"this_calculation": ["The learned potential PET-OMat, finite-difference Hessian to precondition DFT's relaxation, 2 runs (14 atoms): 10 s each on 4 vCPUs (Intel Xeon).", "VASP, LAK relaxation in a fixed cell for the elastic constants, 2 runs (14 atoms, 5×5×5 k-mesh): 6.6 min (4 steps) and 7.9 min (5 steps) on 16 vCPUs (Intel Xeon).", "Together these used 3.9 vCPU-hours."]}}